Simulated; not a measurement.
{"formula": "VRu6Si5", "space_group": "Cmmm", "property": "relaxed structure and formation energy", "method": {"name": "r²SCAN", "program": "dft", "known_error": "On magnetic metals in our tests, it missed measured formation enthalpies by 0.08 eV per atom and volumes by 2% on average. Its competing phases and elements may have used any of our builds. Put on one zero, their energies agreed within 0.13 meV per atom in nine of ten, but about one magnetic run in fifty ended in another state."}, "notes": ["A learned potential took the relaxation's first steps, and DFT finished it. No distortion of lower symmetry was looked for, except any that an order of spins or orbitals brings, so the crystal may be unstable against one.", "The hull is built from a list of measured and predicted phases of these elements, in the same method. Most of those were relaxed by a learned potential and then loosely by DFT, which in a few left the potential's cell as it was.", "In our tests the cohesive energies of 22 transition metals missed by 0.4 eV per atom on average, and a compound carries its elements' errors in proportion.", "The states at the Fermi level are averaged over about 0.1 eV.", "A label such as Ru1 counts that element's sites, in the structure's order.", "The formation energy is relative to bcc V, hcp Ru and diamond Si.", "Our list of phases has no other structure of this formula, so none was compared.", "r²SCAN can give a metal moments that are too large, or that the real one lacks, and can choose the wrong order."], "caution": "Some of these results are doubtful; see the notes after them.", "structure": {"cell": {"a": 4.128, "b": 12.449, "c": 5.848}, "sites": [["V", "2a", 0, 0, 0], ["Ru", "4l", 0, 0.5, 0.2573], ["Ru", "8n", 0, 0.169, 0.253], ["Si", "2d", 0, 0, 0.5], ["Si", "4i", 0, 0.3369, 0], ["Si", "4j", 0, 0.333, 0.5]], "relaxed_in": "r²SCAN", "before_relaxation": {"source": "a calculated one from the Alexandria database", "space_group": "Cmmm", "cell": {"a": 4.16, "b": 12.567, "c": 5.9}, "sites": [["V", "2a", 0, 0, 0], ["Ru", "4l", 0, 0.5, 0.2562], ["Ru", "8n", 0, 0.1685, 0.2527], ["Si", "2d", 0, 0, 0.5], ["Si", "4i", 0, 0.3378, 0], ["Si", "4j", 0, 0.333, 0.5]]}}, "values": {"formation_energy_eV_per_atom": -0.632, "energy_above_hull_meV_per_atom": 22, "cohesive_energy_eV_per_atom": 6.11, "band_gap_eV": 0.0, "states_at_fermi_level_per_eV_per_atom": 0.11, "unenhanced_sommerfeld_coefficient_mJ_per_K2_per_mol_of_atoms": 0.26, "density_g_per_cm3": 8.82, "volume_Å3_per_atom": 12.52, "magnetic_order": "antiferromagnetic", "kind_of_order_is_decided_in_this_method": true, "net_moment_μB_per_formula_unit": 0.0, "dimensions_of_bonding": 3, "is_polar": false, "nearest_neighbours_Å": {"Ru–Si": 2.5, "V–Ru": 2.55}, "neighbours": {"V": "8 Ru (4 at 2.55 and 4 at 2.57 Å) and 6 Si (4 at 2.89 and 2 at 2.92 Å)", "Ru1": "6 Si (2 at 2.50, 2 at 2.52 and 2 at 2.53 Å), 2 V at 2.55 Å and 6 Ru (1 at 2.84, 4 at 2.95 and 1 at 3.01 Å)", "Ru2": "7 Si at 2.50 to 2.56 Å, 1 V at 2.57 Å and 6 Ru (3 at 2.89, 2 at 2.95 and 1 at 2.96 Å)", "Si1": "8 Ru (4 at 2.50 and 4 at 2.55 Å), 2 V at 2.92 Å and 4 Si at 2.93 Å", "Si2": "8 Ru (2 at 2.53, 4 at 2.54 and 2 at 2.56 Å), 2 V at 2.89 Å and 4 Si (2 at 2.92 and 2 at 2.99 Å)", "Si3": "8 Ru (2 at 2.50 and 6 at 2.52 Å) and 6 Si (4 at 2.92 and 2 at 2.93 Å)"}, "lowest_mixture_of_other_formulas": [{"formula": "RuSi", "space_group": "P2_13", "share_of_atoms": 0.667, "formation_energy_eV_per_atom": -0.66, "structure_is_from": "the Materials Project"}, {"formula": "Ru2VSi", "space_group": "Fm-3m", "share_of_atoms": 0.333, "formation_energy_eV_per_atom": -0.643, "structure_is_from": "the Materials Project"}], "energy_above_that_mixture_meV_per_atom": 22}, "notes_on_the_results": {"notes": ["In its magnetic order, a distortion shifts atoms by up to 0.01 Å, which is averaged out in the structure that is given."]}, "run_times": {"relaxation_and_ground_state": ["The learned potential PET-OMat, first guess at the structure, which DFT may not use (12 atoms): 11 s on 4 vCPUs (AMD EPYC).", "r²SCAN single point, 2 runs (12 atoms): 9 s (320 k-points, light settings) and 18 s (72 k-points, spin-polarised) on 4 vCPUs (AMD EPYC).", "r²SCAN single point, 11 runs (spin-polarised): from 8 s (12 atoms, 320 k-points, light settings) to 58 s (24 atoms, 288 k-points) on 16 vCPUs (AMD EPYC), summing to 4.5 min.", "r²SCAN relaxation, 2 runs (spin-polarised, 5 steps): 20 s (12 atoms, 270 k-points) and 71 s (24 atoms, 150 k-points) on 16 vCPUs (AMD EPYC).", "r²SCAN single point with band energies (24 atoms, 288 k-points, bands at 260 k-points, spin-polarised): 1.9 min on 16 vCPUs (AMD EPYC).", "Together these used 2.2 vCPU-hours."]}}